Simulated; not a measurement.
{"formula": "La2FeAlO6", "space_group": "R-3", "property": "magnetic ground state among collinear orders", "method": {"name": "r²SCAN+U (U = 2.5 eV on Fe)", "program": "dft", "known_error": "On oxides and halides with a U in our tests, it told rightly whether a magnet has a net moment or is an antiferromagnet in 158 of 184, missed measured ordered moments by 0.3 μB on average, and gave an order to 10 of 11 that really have none. Its competing phases and elements may have used one too. Put on one zero, their energies agreed within 0.13 meV per atom in nine of ten, but about one magnetic run in fifty ended in another state."}, "notes": ["The moments are spins alone, and a site's is that within a sphere whose radius is about 0.4 of its atom's shortest bond.", "In our tests on oxides, the gap in r²SCAN with a U missed measured ones by 0.5 eV on average, and was about as often too wide as too narrow."], "caution": "Some of these results are doubtful; see the notes after them.", "structure": {"cell": {"a": 5.491, "c": 13.294}, "sites": [["La", "6c", 0, 0, 0.2504], ["Fe", "3a", 0, 0, 0], ["Al", "3b", 0, 0, 0.5], ["O", "18f", 0.01, 0.4496, 0.2481]], "relaxed_in": "r²SCAN+U (U = 2.5 eV on Fe)", "starting_structure": "a calculated one, made by putting other elements into a structure from the Materials Project or the Crystallography Open Database and relaxing it with the learned potential PET-OMat"}, "values": {"magnetic_order": "antiferromagnetic", "kind_of_order_is_decided_in_this_method": true, "net_moment_μB_per_formula_unit": 0.0, "site_moments_μB": {"Fe": [4.0, -4.0], "O": [0.1, -0.1]}, "list_of_orders": [{"order": "the ground state's order (spins opposed in 2/3 of the Fe–Fe pairs at 5.45 Å)", "energy_meV_per_magnetic_atom": -11.6}, {"order": "spins opposed in all of the Fe–Fe pairs at 5.45 Å", "energy_meV_per_magnetic_atom": -10.2}, {"order": "spins opposed in 1/3 of the Fe–Fe pairs at 5.45 Å", "energy_meV_per_magnetic_atom": -8.1}, {"order": "parallel spins", "energy_meV_per_magnetic_atom": 0}]}, "ground_state": {"method": "r²SCAN+U", "program": "dft", "energy_above_hull_meV_per_atom": 21}, "notes_on_the_results": {"notes": ["By their coarse meshes of k-points, the list's energies can be several meV off.", "Spins are opposed in 2/3 of the Fe–Fe pairs at 5.45 Å and in 2/3 at 5.49 Å. The spins form alternating (012) layers, 3.9 Å apart.", "This is the lowest state found from five collinear starts. The list's distances and energies, per Fe, are from rougher runs with fewer k-points, on the structure relaxed from parallel spins. With the full k-points, and relaxed only where that promised a gain, this state lies 11.6 meV per Fe below parallel spins. Relaxing this order promised next to no gain, so its structure is the one to which the parallel start relaxed. The list leaves out the state without moments, which lies at +2447."]}}